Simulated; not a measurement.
{"formula": "Ru4Rh2Pt3", "space_group": "C2/m", "property": "plasma frequency and Fermi velocity", "method": {"name": "r²SCAN", "program": "The DFT code and BoltzTraP2 26.3.1", "known_error": "In our tests on 28 metals, its plasma frequencies missed the measured ones by 13% in the median and were mostly too high, most of all in the magnets Fe and FeSn, at 1.7 and 2.6 times the measured."}, "notes": ["BoltzTraP2 interpolated the bands from 10432 irreducible k-points. The sums over the Fermi surface are at 300 K, without spin–orbit coupling. The plasma frequency is Drude's, unscreened. All electrons are taken to have one mean free path λ, which isn't calculated. Correlations that make electrons heavier are left out."], "structure": {"cell": {"a": 11.575, "b": 3.816, "c": 6.074, "beta": 108.5}, "sites": [["Ru", "4i", 0.1177, 0, 0.6752], ["Ru", "4i", 0.3252, 0, 0.0022], ["Rh", "4i", 0.2253, 0, 0.3317], ["Pt", "2a", 0, 0, 0], ["Pt", "4i", 0.4454, 0, 0.6667]], "relaxed_in": "r²SCAN", "starting_structure": "a calculated one from the Alexandria database"}, "values": {"plasma_frequency_eV": 5.52, "rms_fermi_velocity_1e5_m_per_s": 4.12, "resistivity_times_mean_free_path_1e-16_ohm_m2": 7.3, "lowest_plasma_frequency_eV": 5.27, "highest_plasma_frequency_eV": 5.77, "resistivity_times_mean_free_path_along_best_axis_1e-16_ohm_m2": 6.69, "resistivity_times_mean_free_path_along_worst_axis_1e-16_ohm_m2": 8.26}, "ground_state": {"method": "r²SCAN", "program": "dft", "energy_above_hull_meV_per_atom": 24, "magnetic_order": "none"}, "notes_on_the_results": {"notes": ["The plasma frequency is 5.77 eV at 3° from c, 5.50 along b and 5.27 at 3° from the normal to the bc plane, with a root mean square of 5.52. On their own k-mesh, these sums have 0.97 states per eV and atom at the Fermi level.", "The resistivity times λ is 6.69 × 10⁻¹⁶ Ω m² at 4° from c, 7.13 along b and 8.26 at 4° from the normal to the bc plane, with a harmonic mean of 7.30."]}, "run_times": {"this_property": ["r²SCAN single point with band energies, 21 runs (9 atoms, 360 k-points): from 11 s (bands at 180 k-points) to 33 s (bands at 1,043 k-points) on 16 vCPUs (AMD EPYC), summing to 7.4 min.", "BoltzTraP2, band interpolation and Boltzmann transport, 3 runs (9 atoms, 10 bands): from 4 s (180 irreducible k-points) to 13 s (1,241 irreducible k-points) on 4 vCPUs (AMD EPYC), summing to 22 s.", "BoltzTraP2, band interpolation and Boltzmann transport, 2 runs (9 atoms, 10 bands): 38 s (3,350 irreducible k-points) and 4.9 min (10,432 irreducible k-points) on 32 vCPUs.", "Together these used 5.0 vCPU-hours."]}}